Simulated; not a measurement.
{"title": "A matched pair for the selective deposition of ZrO₂: ZrCp(NMe₂)₃, with aniline as the inhibitor, on TiN(100) and on HfO₂", "precursor": "ZrCp(NMe₂)₃ [(cyclopentadienyl)tris(dimethylamido)zirconium]", "inhibitor": "aniline", "co-reactant": "H₂O [water]", "series": ["Selective deposition: each precursor, after aniline, on two surfaces. The first is bare TiN(100), and the second is amorphous HfO₂ with 6.7 OH per nm²"], "method": "Plane-wave PAW DFT, on periodic slabs. Learned potentials quenched any glass and proposed the poses and paths, and r²SCAN+rVV10 refined the lowest, so it gives the structures, bond lengths and charges. The other functionals' energies are single points on those structures, with hybrids only where the slab has a gap. A lower pose or path may exist, and only a few sorts of first reaction were searched. On a layer those were up to three sorts at what is left of the surface, and one attack on the inhibitor.", "known_errors": "Such calculations failed our test of whether they predict a measured selectivity. A kinetic rule, which we fixed beforehand, turned their energies into a call of growth on one surface, on the other, or with no selectivity. It was right for 22 of 50 published cases (44%), where always saying “no selectivity” is right for 25. Of the 25 selective cases it got 6 and had 3 backwards, and it called 9 of the other 25 selective. Where all the functionals agreed it was right for 19 of 38. On 24 further cases it got 11, as does that same guess. This tests the slabs, the energies and that rule together, and says nothing of any one energy's accuracy. The simpler comparisons of rates that are given here weren't tested themselves, and neither they nor the methods' agreement should be read as a forecast of whether or where a film grows. Each surface is one small, ideal patch, which is taken to stay as it is. A rate is that of the most reactive site that was found, however scarce, so a face with few such sites can seem as reactive as one with many. Steps, grain boundaries, dirt, later reactions, the precursor's decomposition in the gas and the growth of nuclei are left out, so a ratio of first steps' rates isn't a film's selectivity. This method's transition states missed our check against measurements: r²SCAN+rVV10 put 18 of 19, mostly of small molecules on silicon and metals, lower against the gas than experiments do, and was off by 0.38 eV on average (76% of their mean size, or 3.7 decades in a rate at 250 °C), and rev-vdW-DF2 by 0.30 eV (59%). A second check judged r²SCAN+rVV10's mean errors by pass marks that we fixed beforehand. Its measurements are mostly of small molecules, and its desorptions mostly of weakly bound ones, near 200 K. The 55 free-energy barriers to desorption from metals were 22% off, mostly too high, which passes, but is no better than guessing one value for all (rev-vdW-DF2 was 30% off, mostly too low, and misses). Without Au and Ag r²SCAN+rVV10's error is 32%, which would miss. The 31 on bare oxides and graphite were 18% off, which passes (rev-vdW-DF2 was 29% off, and misses). The 20 prefactors of desorption were 1.5 decades off, mostly too high, which only just passes, but is no better than guessing one value for all. The 16 free-energy barriers to a first reaction on metals were 26% off, mostly too low, which misses (rev-vdW-DF2 was 26% off, mostly too low, and misses). The 14 free-energy barriers to a layer's decomposition on metals were 51% off, mostly too high, which misses, and is no better than guessing one value for all (rev-vdW-DF2 was 50% off, and misses). The worst was four times too high, in a perfect layer that left its fragments no free site, and 3 more layers gave no value. The 10 chances that a precursor reacts at a collision were 4.2 decades off, too high in 8, which misses, and is no better than guessing one value for all (rev-vdW-DF2 was 4.0 decades off, too high in 8, and misses). About half of those references are our estimates from the dose that saturates a face, whereas the calculation is for its best site. The 12 chances that H₂ or CH₄ reacts at a collision with a metal were 1.6 decades off, too high in 12, which passes (rev-vdW-DF2 was 1.0 decades off, too high in 10, and passes). The 43 full layers' densities were 27% off, which misses. On metals the outcome was right for 42 of 43 molecules that react on heating, and 18 of 27 that leave whole, which misses. Another 5 of its slowest cases hadn't ended. No rate was checked for a precursor of Mo, Ru or Hf, on a native oxide, or for any precursor on a layer. ", "definitions": "Energies are electronic ones, in eV, with no zero-point term. A binding energy, a top and a reaction energy count from the surface and the molecule apart, and are negative where they lie lower. A reaction's top is its highest saddle, or what stands in for one, and its products may lie higher still. Its barrier is that top above the whole molecule's bound state, as it's given. No barrier was searched between that state and the gas or a path's start, so the desorption barrier is taken as the binding's size. A reaction's values are those of the site where its path was followed, and its product may lie lower at another. A table of the fastest reaction's rates takes each method's own fastest at each temperature. But on a layer each reaction's way in from the gas was followed too, and gives the top where it's the harder step. A layer's loss counts from the intact layer, with any co-reactant apart. It's that of one of the better-held molecules, so a weaker one may go sooner, and the last ones later. A method that has no value for it is given r²SCAN+rVV10's in the fates. Those and the uptakes are a freshly dosed layer's, before any co-reactant. A star marks what is bound to the surface, and ·H a molecule or ligand that has taken up a hydrogen.", "rates": {"about": "Rates are by transition-state theory, from each named method's energies on r²SCAN+rVV10's structures, with a value for each temperature. The spread is the range of the methods' logarithms. rev-vdW-DF2 and optB88-vdW are close kin, so their agreement shows little. Gases are ideal, with their translation, rigid rotation, symmetry number and spin. Calculated vibrations are r²SCAN+rVV10's harmonic ones, of the whole molecule and of the surface's light atoms that it engages. A small imaginary one counts as real, and any under 50 cm⁻¹ is raised to that. Estimated vibrations come from a rule of ours, which turns a gas's rigid motions into soft vibrations and is fitted to calculated ones, so their prefactors are only typical ones. On 919 calculated states, most of them outside that fit, it misses the free energy's thermal part by 12% on average (about 13-fold in a rate at 280 °C), and by far more with bulky ligands, so it's shifted to match a like calculated state where there is one. For a bulky precursor that is bonded or reacting on an insulator's layer, that shift instead comes from fits of ours to how tightly its structure is held, made on about 4,000 calculated states. With each face left out in turn, they miss those states' thermal part by 5% on average (about threefold in a rate at 250 °C). They're less sure in the most crowded states, and at a top that is no saddle. On a conductor's layer the same fits are used, and are less sure, since they were made on insulators. They're corrected there by half of their mean miss on the clean face, for that precursor or else for others. Every site is taken to cover 0.2 nm², to match the calculated one, to ignore its neighbours and to trap each molecule that strikes it while it's empty. Desorption follows from that by detailed balance. “At once” marks a constant over kT/h, about 10¹³ s⁻¹, where this theory fails and no spread is given. A reaction's rate is how fast an unreacted site is converted for good, if that were its only reaction. A product can fall back until its by-product leaves, or until a further step uses it up, which is assumed to take a second. Only the time that a site spends unreacted is counted, so a rate can exceed that step's. A layer's group that leaves as a molecule counts as lost only once it's in the gas. An H atom that splits off an arriving molecule on a metal is assumed not to return. The rate includes the wait for a molecule, so it can't exceed the collisions, and methods that all reach that limit may still differ on the barrier. Tunnelling, other conformers and a weakly bound molecule's free gliding are left out, so the spread isn't the whole error. These are single steps on an ideal face, and not rates of growth.", "celsius": [150, 250, 350], "pressures_Pa": {"precursor": 10, "inhibitor": 100, "co-reactant": 100}}, "surfaces": {"TiN(100)": {"is": "bare TiN(100)", "work_function_eV": {"r²SCAN+rVV10": 2.79}}, "HfO₂": {"is": "amorphous HfO₂ with 6.7 OH per nm²", "note": "This is one patch of 1.2 nm² of one glass, whose sites differ from each other and from other patches'.", "slab's_band_edges_from_the_vacuum_eV": {"r²SCAN+rVV10": {"highest_filled": -5.69, "lowest_empty": -1.4}, "HSE06-D3(BJ)": {"highest_filled": -6.39, "lowest_empty": -1.07}}}}, "precursor_on_the_clean_surfaces": {"TiN(100)": {"cell": "1.16 nm², 104 atoms before the gas, 3×3 k-points and 510 eV", "doubts": ["Some of these results are doubtful; see the notes after them."], "whole_molecule": {"held_by": "1 bond between its Zr and the face's N and 3 bonds between its N and the face's Ti", "shortest_distances_Å": {"its Zr to the face's N": 2.37, "its N to the face's Ti": 2.25}, "its_most_stretched_bond": "Zr–N, by 13%", "bader_charge_of_the_bound_molecule_e": -0.39, "binding_energy_eV": {"r²SCAN+rVV10": -2.45, "rev-vdW-DF2": -1.95, "optB88-vdW": -2.25, "spread": "0.50 eV (20%)"}, "vibrations": "calculated", "desorption": {"log10_prefactor_per_second_at_250_C": 23.4, "log10_rate_constant_per_second": {"r²SCAN+rVV10": [-4.3, 1.0, 4.6], "rev-vdW-DF2": [5.8, 8.6], "optB88-vdW": [-2.0, 2.9, 6.2]}}}, "fastest_reaction_by_r²SCAN+rVV10_at_250_C": {"equation": "ZrCp(NMe₂)₃ → Zr(C₅H₅)(NMe₂)₂* + NMe₂*", "doubts": ["Some of these results are doubtful; see the notes after them."], "sort": "scission of its Zr–NMe₂ bond", "lengths_at_its_top_Å": {"Zr–N, parting": 3.66}, "bader_charge_of_the_gas's_atoms_at_its_end_e": -0.5, "reaction_energy_eV": {"r²SCAN+rVV10": -2.86, "rev-vdW-DF2": -2.38, "optB88-vdW": -2.7, "spread": "0.48 eV (17%)"}, "vibrations": "calculated", "log10_prefactor_per_second_at_250_C": 12.4, "notes_on_the_results": {"doubts": ["One of its bonds parts where no saddle was located, so its saddle is that of another stage.", "On its path the molecule comes near its periodic image, so the values include that contact."]}}, "other_reactions": [{"equation": "ZrCp(NMe₂)₃ → Zr(NMe₂)₃* + C₅H₅*", "doubts": ["Some of these results are doubtful; see the notes after them."], "r²SCAN+rVV10": {"reaction_energy_eV": -2.18}, "notes_on_the_results": {"doubts": ["Its top is a constrained structure, and no saddle.", "At 250 °C its product mostly falls back.", "On its path the molecule comes near its periodic image, so the values include that contact."]}}, {"equation": "ZrCp(NMe₂)₃ → C₁₁H₂₂N₃Zr* + H*, by C–H scission, with the H going to the face's N", "doubts": ["Some of these results are doubtful; see the notes after them."], "r²SCAN+rVV10": {"reaction_energy_eV": -1.41}, "notes_on_the_results": {"doubts": ["At 250 °C its product mostly falls back.", "On its path the molecule comes near its periodic image, so the values include that contact.", "Its reaction energy is that of a lower form of the product, to which no way was calculated."]}}], "notes_on_the_results": {"doubts": ["The bound molecule comes within 2.9 Å of its periodic image, so its energy includes that contact."]}}, "HfO₂": {"doubts": ["Some of these results are doubtful; see the notes after them."], "whole_molecule": {"held_by": "1 bond between its Zr and the face's O and 1 bond between its N and the face's Hf", "shortest_distances_Å": {"its Zr to the face's O": 2.15, "its N to the face's Hf": 2.33}, "its_most_stretched_bond": "Zr–N, by 14%", "bader_charge_of_the_bound_molecule_e": 0.03, "binding_energy_eV": {"r²SCAN+rVV10": -1.78, "rev-vdW-DF2": -1.45, "optB88-vdW": -1.75, "HSE06-D3(BJ)": -1.75, "ωB97M-V": -1.88, "spread": "0.43 eV (24%)"}, "vibrations": "calculated", "desorption": {"log10_prefactor_per_second_at_250_C": 22.4, "log10_rate_constant_per_second": {"r²SCAN+rVV10": [2.6, 6.4, 9.0], "rev-vdW-DF2": [6.6, 9.6, 11.6], "optB88-vdW": [2.9, 6.6, 9.2], "HSE06-D3(BJ)": [2.9, 6.6, 9.2], "ωB97M-V": [5.4, 8.1]}}}, "fastest_reaction_by_r²SCAN+rVV10_at_250_C": {"equation": "O–H* + ZrCp(NMe₂)₃ → O–Zr(C₅H₅)(NMe₂)₂* + HNMe₂", "doubts": ["Some of these results are doubtful; see the notes after them."], "sort": "exchange of its NMe₂ with the face's O–H", "reaction_energy_with_the_by_product_in_the_gas_eV": {"r²SCAN+rVV10": -1.15, "rev-vdW-DF2": -0.89, "optB88-vdW": -1.12, "HSE06-D3(BJ)": -1.24, "ωB97M-V": -1.19, "spread": "0.35 eV (30%)"}, "the_same_with_the_product_settled_to_a_lower_form_which_the_rates_do_not_use_eV": {"r²SCAN+rVV10": -2.0, "rev-vdW-DF2": -1.61, "optB88-vdW": -1.89, "HSE06-D3(BJ)": -2.1, "ωB97M-V": -2.15, "spread": "0.54 eV (27%)"}, "vibrations": "calculated", "notes_on_the_results": {"doubts": ["No barrier was found on the path to its product, so its rate is an upper limit."]}}, "other_reactions": [{"equation": "ZrCp(NMe₂)₃ → Zr(C₅H₅)(NMe₂)₂* + NMe₂*", "doubts": ["Some of these results are doubtful; see the notes after them."], "r²SCAN+rVV10": {"reaction_energy_eV": -0.51}, "notes_on_the_results": {"doubts": ["At 250 °C its product mostly falls back.", "Another proposed path, which might be lower, came to nothing in DFT.", "Its saddle is very loose, or another motion's."]}}], "notes_on_the_results": {"doubts": ["The face has rearranged under the bound molecule, in that 1 of its Hf–O bonds parted. The binding includes that, and no barrier to it was searched for."]}}}, "inhibitor_on_the_clean_surfaces": {"TiN(100)": {"cell": "1.16 nm², 104 atoms before the gas, 3×3 k-points and 510 eV", "whole_molecule": {"held_by": "1 bond between its N and the face's Ti", "shortest_distances_Å": {"its N to the face's Ti": 2.37}, "bader_charge_of_the_bound_molecule_e": -0.05, "binding_energy_eV": {"r²SCAN+rVV10": -1.35, "rev-vdW-DF2": -1.16, "optB88-vdW": -1.31, "spread": "0.19 eV (14%)"}, "vibrations": "calculated", "desorption": {"log10_prefactor_per_second_at_250_C": 17.6, "log10_rate_constant_per_second": {"r²SCAN+rVV10": [2.8, 5.7], "rev-vdW-DF2": [5.0, 7.5, 9.1], "optB88-vdW": [3.2, 6.0, 7.9]}}}, "fastest_reaction_by_r²SCAN+rVV10_at_250_C": {"equation": "aniline → NHPh* + H*, by N–H scission, with the H going to the face's N", "doubts": ["Some of these results are doubtful; see the notes after them."], "sort": "scission of its N–H bond at the face's N", "lengths_at_its_top_Å": {"N–H, parting": 1.37, "H–N, forming": 1.25}, "bader_charge_of_the_gas's_atoms_at_its_end_e": -0.31, "reaction_energy_eV": {"r²SCAN+rVV10": -0.71, "rev-vdW-DF2": -0.42, "optB88-vdW": -0.57, "spread": "0.29 eV (41%)"}, "vibrations": "calculated and estimated", "log10_prefactor_per_second_at_250_C": 12.7, "notes_on_the_results": {"doubts": ["By r²SCAN+rVV10 at 250 °C its H could return within a second, so its rate holds only if that H is carried off."]}}, "other_reactions": [{"equation": "aniline → C₆H₆N* + H*, by C–H scission, on the face's metal atoms", "doubts": ["Some of these results are doubtful; see the notes after them."], "r²SCAN+rVV10": {"reaction_energy_eV": -0.55}, "notes_on_the_results": {"doubts": ["Its reaction energy is that of a lower form of the product, to which no way was calculated."]}}, {"equation": "aniline → C₆H₆N* + H*, by C–H scission, with the H going to the face's N", "r²SCAN+rVV10": {"reaction_energy_eV": -0.03}, "notes_on_the_results": {"doubts": ["At 250 °C its product mostly falls back."]}}]}, "HfO₂": {"whole_molecule": {"held_by": "1 bond between its N and the face's Hf and 1 hydrogen bond between its H and the face's O", "shortest_distances_Å": {"its N to the face's Hf": 2.45, "its H to the face's O": 1.93}, "bader_charge_of_the_bound_molecule_e": 0.05, "binding_energy_eV": {"r²SCAN+rVV10": -1.4, "rev-vdW-DF2": -1.18, "optB88-vdW": -1.42, "HSE06-D3(BJ)": -1.54}, "vibrations": "calculated", "desorption": {"log10_prefactor_per_second_at_250_C": 18.3, "log10_rate_constant_per_second": {"r²SCAN+rVV10": [6.0, 8.0], "rev-vdW-DF2": [5.7, 8.1, 9.7], "optB88-vdW": [2.8, 5.8, 7.8], "HSE06-D3(BJ)": [1.4, 6.9], "ωB97M-V": [1.9, 7.2]}}}, "fastest_reaction_by_r²SCAN+rVV10_at_250_C": {"equation": "OH* + aniline → NHPh* + H₂O", "sort": "condensation of its N–H with the face's O–H group", "lengths_at_its_top_Å": {"N–H, parting": 1.44, "H–O, forming": 1.11, "Hf–N, forming": 2.28}, "reaction_energy_with_the_by_product_in_the_gas_eV": {"r²SCAN+rVV10": 0.28, "rev-vdW-DF2": 0.39, "optB88-vdW": 0.29, "HSE06-D3(BJ)": 0.1, "ωB97M-V": 0.25, "spread": "0.29 eV (104%)"}, "vibrations": "calculated", "log10_prefactor_per_second_at_250_C": 13.2}, "other_reactions": [{"equation": "aniline → aniline*, which only swaps a proton with the face", "doubts": ["Some of these results are doubtful; see the notes after them."], "r²SCAN+rVV10": {"reaction_energy_eV": -1.37}, "notes_on_the_results": {"doubts": ["At 250 °C its product mostly falls back.", "Its saddle is very loose, or another motion's.", "Bonds other than its own changed too, and the energies include that.", "Its product is the whole molecule again, so its energy is no scission's, and its rate is only that of the swap."]}}]}}, "inhibitor_layers": {"TiN(100)": {"form": "a layer of C₆H₆N from aniline, held by N–Ti bonds (aniline → C₆H₆N* + ½ H₂)", "doubts": ["Some of these results are doubtful; see the notes after them."], "molecules_in_the_cell": 8, "height_Å": 6.5, "bonds_to_the_face": {"N–Ti": {"for_each_molecule": 1.0, "mean_Å": 1.97}}, "share_of_the_face_hidden_from_above": 0.92, "widest_opening_from_above_Å": 0.9, "widest_opening_with_one_missing_Å": 2.0, "energy_of_adding_the_first_eV": {"r²SCAN+rVV10": -1.27, "rev-vdW-DF2": -0.99, "optB88-vdW": -1.19, "spread": "0.28 eV (22%)"}, "loss_by_H₂O": {"equation": "C₆H₆N* + H₂O → aniline + OH*", "note": "In r²SCAN+rVV10 its top is crossed far faster than this, and the rate is set by the escape of what leaves.", "reaction_energy_with_the_by_product_adsorbed_eV": {"r²SCAN+rVV10": -1.43, "rev-vdW-DF2": -1.23}, "reaction_energy_with_the_by_product_in_the_gas_eV": {"r²SCAN+rVV10": 0.3, "rev-vdW-DF2": 0.34, "optB88-vdW": 0.52, "spread": "0.22 eV (73%)"}, "the_same_with_the_product_settled_to_a_lower_form_which_the_rates_do_not_use_eV": {"r²SCAN+rVV10": 0.02, "rev-vdW-DF2": 0.1, "optB88-vdW": 0.26, "spread": "0.24 eV"}, "vibrations": "calculated"}, "notes_on_the_results": {"doubts": ["The program warned of the cell with 4 molecules (density in vacuum).", "The program warned of the cell with 5 molecules (density in vacuum).", "The program warned of the cell with 6 molecules (density in vacuum).", "The program warned of the cell with 7 molecules (density in vacuum).", "The program warned of the cell with 8 molecules (density in vacuum).", "The program warned of the cell with 9 molecules (density in vacuum).", "The program warned of the layer with a hole (density in vacuum)."]}}, "HfO₂": {"form": "a layer of C₆H₆N from aniline, held by N–Hf bonds, in place of some of the face's OH (aniline + OH* → C₆H₆N* + H₂O)", "molecules_in_the_cell": 5, "molecules_per_nm2": 4.2, "height_Å": 4.2, "bonds_to_the_face": {"N–Hf": {"for_each_molecule": 1.6, "mean_Å": 2.26}}, "share_of_the_face_hidden_from_above": 0.95, "widest_opening_from_above_Å": 1.2, "widest_opening_with_one_missing_Å": 2.3, "face's_protons_left_in_the_cell": {"O–H": 3}, "energy_of_adding_the_first_eV": {"r²SCAN+rVV10": 0.23, "rev-vdW-DF2": 0.34, "optB88-vdW": 0.24, "HSE06-D3(BJ)": 0.04, "ωB97M-V": 0.19, "spread": "0.30 eV (130%)"}, "loss_by_heat": {"equation": "C₆H₆N* + H* → aniline", "doubts": ["Some of these results are doubtful; see the notes after them."], "reaction_energy_with_the_by_product_in_the_gas_eV": {"r²SCAN+rVV10": 1.11, "rev-vdW-DF2": 0.84, "optB88-vdW": 1.06, "ωB97M-V": 1.13}, "vibrations": "calculated and estimated", "log10_rate_per_molecule_per_second": {"r²SCAN+rVV10": [4.8, 6.9], "rev-vdW-DF2": [4.3, 6.7, 8.0], "optB88-vdW": [0.9, 4.2, 6.4], "HSE06-D3(BJ)": [0.2, 5.9], "ωB97M-V": [0.3, 3.7, 6.0]}, "notes_on_the_results": {"doubts": ["A stretch of its way has no located saddle, and a higher one may lie there.", "Its top has no imaginary vibration among the atoms that were moved, so it's very flat, or needs more of the face to move.", "The layer is crowded, in that its weakest molecule gains 0.5 eV less than a lone one in r²SCAN+rVV10. Any one molecule's loss can relieve that, so a fast loss may only thin the layer."]}}, "loss_by_H₂O": {"equation": "C₆H₆N* + H₂O → aniline + OH*", "doubts": ["Some of these results are doubtful; see the notes after them."], "reaction_energy_with_the_by_product_in_the_gas_eV": {"r²SCAN+rVV10": -0.2, "rev-vdW-DF2": -0.23, "optB88-vdW": -0.03, "HSE06-D3(BJ)": 0.04, "ωB97M-V": -0.04, "spread": "0.27 eV (135%)"}, "vibrations": "calculated", "notes_on_the_results": {"doubts": ["A stretch of its way has no located saddle, and a higher one may lie there.", "One of its bonds parts where no saddle was located, so its saddle is that of another stage.", "The layer is crowded, in that its weakest molecule gains 0.5 eV less than a lone one in r²SCAN+rVV10. Any one molecule's loss can relieve that, so a fast loss may only thin the layer."]}}, "notes_on_the_results": {"doubts": ["At 200 °C, with the inhibitor at 100 Pa and what it gives off at 0.1 Pa, this layer's free energy is about 1.2 eV a cell above that of the clean face, by r²SCAN+rVV10 and a lone molecule's thermal terms. So it would fill only with more of the inhibitor, or less of that gas."]}}}, "precursor_on_a_full_layer": {"TiN(100)": {"cell": "1.78 nm², with 264 atoms in the slab and its layer, 2×2 k-points and a cutoff of 510 eV", "not_searched": ["The clean face's reaction ZrCp(NMe₂)₃ → C₁₁H₂₂N₃Zr* + H*, by C–H scission, with the H going to the face's N wasn't searched here.", "The clean face's reaction ZrCp(NMe₂)₃ → Zr(NMe₂)₃* + C₅H₅* wasn't searched here."], "whole_molecule": {"held_by": "no bond or hydrogen bond, going by distances", "shortest_distances_Å": {"its H to an inhibitor's C": 2.67}, "height_of_its_Zr_above_the_undisturbed_layer's_highest_heavy_atom_Å": 4.0, "bader_charge_of_the_bound_molecule_e": 0.0, "binding_energy_eV": {"r²SCAN+rVV10": -0.6, "rev-vdW-DF2": -0.52, "optB88-vdW": -0.79, "spread": "0.27 eV (45%)"}, "vibrations": "estimated", "desorption": {"log10_rate_constant_per_second": {"r²SCAN+rVV10": ["at once", "at once", "at once"], "rev-vdW-DF2": ["at once", "at once", "at once"], "optB88-vdW": [10.9, 12.4, "at once"]}}}}, "HfO₂": {"note": "These take the layer as given, though r²SCAN+rVV10 doesn't show it to stay at 150 or 250 or 350 °C.", "not_searched": ["The clean face's reaction ZrCp(NMe₂)₃ → Zr(C₅H₅)(NMe₂)₂* + NMe₂* wasn't searched here."], "whole_molecule": {"held_by": "no bond or hydrogen bond, going by distances", "shortest_distances_Å": {"its C to an inhibitor's H": 2.62}, "height_of_its_Zr_above_the_undisturbed_layer's_highest_heavy_atom_Å": 1.9, "bader_charge_of_the_bound_molecule_e": 0.01, "binding_energy_eV": {"r²SCAN+rVV10": -0.74, "rev-vdW-DF2": -0.65, "optB88-vdW": -0.95, "HSE06-D3(BJ)": -0.8, "ωB97M-V": -0.86, "spread": "0.30 eV (41%)"}, "vibrations": "estimated", "desorption": {"log10_prefactor_per_second_at_250_C": 19.0, "log10_rate_constant_per_second": {"r²SCAN+rVV10": [11.5, 12.9, "at once"], "rev-vdW-DF2": [12.5, "at once", "at once"], "optB88-vdW": [9.0, 10.9, 12.2], "HSE06-D3(BJ)": [10.8, 12.4, "at once"], "ωB97M-V": [10.1, 11.8, 12.9], "spread": [null, null]}}}}}, "precursor_on_a_layer_with_one_molecule_missing": {"TiN(100)": {"cell": "1.78 nm², with 251 atoms in the slab and its layer, 2×2 k-points and a cutoff of 510 eV", "not_searched": ["The clean face's reaction ZrCp(NMe₂)₃ → C₁₁H₂₂N₃Zr* + H*, by C–H scission, with the H going to the face's N wasn't searched here.", "The clean face's reaction ZrCp(NMe₂)₃ → Zr(NMe₂)₃* + C₅H₅* wasn't searched here."], "whole_molecule": {"held_by": "no bond or hydrogen bond, going by distances", "shortest_distances_Å": {"its H to an inhibitor's H": 2.18}, "height_of_its_Zr_above_the_undisturbed_layer's_highest_heavy_atom_Å": 2.8, "bader_charge_of_the_bound_molecule_e": -0.01, "binding_energy_eV": {"r²SCAN+rVV10": -0.78, "rev-vdW-DF2": -0.71, "optB88-vdW": -1.04, "spread": "0.33 eV (42%)"}, "vibrations": "estimated", "desorption": {"log10_prefactor_per_second_at_250_C": 19.0, "log10_rate_constant_per_second": {"r²SCAN+rVV10": [11.0, 12.6, "at once"], "rev-vdW-DF2": [11.9, "at once", "at once"], "optB88-vdW": [8.0, 10.1, 11.5], "spread": [null, null]}}}, "fastest_reaction_by_r²SCAN+rVV10_at_250_C": {"equation": "ZrCp(NMe₂)₃ → Zr(C₅H₅)(NMe₂)₂* + NMe₂*", "sort": "scission of its Zr–NMe₂ bond", "lengths_at_its_top_Å": {"Zr–N, parting": 2.97}, "reaction_energy_eV": {"r²SCAN+rVV10": -0.58, "rev-vdW-DF2": -0.39, "optB88-vdW": -0.73, "spread": "0.34 eV (59%)"}, "vibrations": "estimated", "log10_prefactor_per_second_at_250_C": 9.7}, "other_reactions": [{"equation": "[C₆H₆N]* + ZrCp(NMe₂)₃ → NMe₂* + [C₆H₆N]Zr(C₅H₅)(NMe₂)₂*, where the inhibitor's group is in square brackets", "doubts": ["Some of these results are doubtful; see the notes after them."], "r²SCAN+rVV10": {"reaction_energy_eV": -0.69}, "notes_on_the_results": {"doubts": ["Its product is a neutral ZrC₁₅H₂₃N₃ with no bond to the face or the layer, which could desorb. That wasn't calculated, so its rate isn't that of anything's staying, and leaves out any escape before that product falls back.", "Other bonds changed too, or an inhibitor was pushed up, and the energies include that."]}}]}}, "comparison": {"about": "These are calculated steps on ideal slabs, and no forecast of whether or where a film grows, even where the methods agree. A rule that we built on such steps called 22 of 50 published cases of selective deposition rightly (44%), where always saying “no selectivity” gets 25. What follows comes from the same states as the rates above. The precursor's uptake is how often an empty site gains it for at least a second. Where the bound molecule stays that long, every collision is assumed to count, less any that a calculated saddle before that state turns back. Otherwise it's the collisions times the chance of its likeliest reaction that leaves its central atom there. It has a range where a product can fall back or carry that atom off, or where the whole molecule, if it ignored its neighbours, would fill most sites but leaves within a second, as the further step that uses that state up takes a second or no time. Where r²SCAN+rVV10 has a by-product leave within that second, its calculated exit is the further step, and gives no range. By our own criterion the inhibitor stays where a lone molecule takes the layer's form within 100 s at 100 Pa, and then can't return to the gas within a second. A form that loses an H to a metal, or an acidic one to a bare metallic nitride's N or a metal's adsorbed O (whose hop to the metal is assumed), stays instead unless it's over 0.2 eV uphill in free energy, with that H adsorbed or gone as H₂ at 0.1 Pa, and always where we lack the H's energy. The layer is then taken to be complete, unless heat removes one of its molecules, or takes one over the top of a scission on a metal (other than a β hydrogen's), within a second, which may only thin it, and the precursor then has no rate. Nor has it where a form that wouldn't last crosses such a top, or loses one of two fragments other than H, sooner than it returns to the gas. Otherwise, where no form stays the surface is taken to be clean, though a few molecules may still break there, and where only another form does, whose layer wasn't calculated, the precursor has no rate. A layer is full by our own cut-off on what a further molecule gains, and a missing molecule's site is as it was before the inhibitor came. Further bonds, cross-links and reactions of a molecule's leftover ligands are left out, and only a few sorts of loss were searched. A form that has given off a by-product is assumed not to return, though on a hydroxylated oxide it might, by taking a neighbouring OH's proton.", "the_inhibitor's_fate": {"TiN(100)": {"note": "These leave out its decomposition, which has no calculated rate.", "r²SCAN+rVV10": ["stays unless it decomposes", "stays unless it decomposes", "stays unless it decomposes"], "rev-vdW-DF2": ["stays unless it decomposes", "stays unless it decomposes", "stays unless it decomposes"], "optB88-vdW": ["stays unless it decomposes", "stays unless it decomposes", "stays unless it decomposes"]}, "HfO₂": {"r²SCAN+rVV10": ["thins or decomposes", "thins or decomposes", "thins or decomposes"], "rev-vdW-DF2": ["thins or decomposes", "thins or decomposes", "thins or decomposes"], "optB88-vdW": ["thins or decomposes", "thins or decomposes", "thins or decomposes"], "HSE06-D3(BJ)": ["thins or decomposes", "thins or decomposes", "thins or decomposes"], "ωB97M-V": ["reacts too slowly to stay", "thins or decomposes", "thins or decomposes"]}}, "log10_of_the_precursor's_uptake_on_TiN(100)_over_that_on_HfO₂": {"without the inhibitor": {"r²SCAN+rVV10": [0.0, 0.0, -0.2], "rev-vdW-DF2": [0.0, -1.2, "-3.5 to -2.5"], "optB88-vdW": [0.0, 0.0, -1.2], "spread": [0.0, 1.2, 3.3]}}, "at_250_C": {"without the inhibitor": "By r²SCAN+rVV10, on TiN(100) the precursor is taken up by reacting (ZrCp(NMe₂)₃ → Zr(C₅H₅)(NMe₂)₂* + NMe₂*), at about 10^4 s⁻¹. On TiN(100) part of that reaction's way has no calculated top, so the rate may be too high. On HfO₂ the precursor is taken up by reacting (O–H* + ZrCp(NMe₂)₃ → O–Zr(C₅H₅)(NMe₂)₂* + HNMe₂), at about 10^4 s⁻¹. On HfO₂ DFT didn't search for a barrier on the way to that path's start, so the rate may be too high. Its calculated uptake is within tenfold on the two by r²SCAN+rVV10 and optB88-vdW, but at least tenfold faster on HfO₂ by rev-vdW-DF2. It's over 1 s⁻¹ on both by all 3 methods."}}, "run_times": {"about": "Measured hours of all the calculations that this pair draws on, most of which other records share. A card is a GPU.", "programs": ["dft", "dft", "PET-MAD-S 1.6.0", "simple-dftd3 1.7"], "r²SCAN+rVV10": {"core_hours": 2552.35}, "rev-vdW-DF2": {"core_hours": 176.08}, "optB88-vdW": {"core_hours": 219.16}, "HSE06-D3(BJ)": {"core_hours": 157.9, "card_hours": 0.15}, "ωB97M-V": {"core_hours": 445.27, "card_hours": 0.31}, "searches, and other runs": {"core_hours": 1084.59, "card_hours": 0.44}}}